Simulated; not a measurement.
{"formula": "Mg3Pd2AgIn3", "space_group": "P-62m", "property": "Bader charges", "method": {"name": "r²SCAN, with Bader's analysis of the density", "program": "our DFT code", "known_error": "In our tests on over 100 crystals, our DFT code's and VASP's mean charges of an element differed by 0.01 e in the median, and by about 0.3 e at most, in perchlorates, where our DFT code's match a calculation with all the electrons."}, "notes": ["A Bader charge is not an oxidation state: in a salt it's usually smaller, and in an alloy it also counts how the atoms share the space.", "Our own script averages the atoms' charges, and gives any maximum of the density on a bond between two like atoms of a non-metal or metalloid to those atoms.", "Electrons between the atoms, as in an electride, count as an atom's unless the density has a maximum there."], "values": {"mean_charges_e": {"Mg": 1.57, "Pd": -1.49, "Ag": -0.88, "In": -0.28}, "mean_basin_volumes_Å3": {"Mg": 6.5, "Pd": 27.7, "Ag": 23.4, "In": 24.6}}, "structure": {"cell": {"a": 7.852, "c": 3.222}, "sites": [["Mg", "3f", 0.3811, 0, 0], ["Pd", "2d", "1/3", "2/3", 0.5], ["Ag", "1a", 0, 0, 0], ["In", "3g", 0.7007, 0, 0.5]], "relaxed_in": "r²SCAN", "starting_structure": "a calculated one from the Alexandria database"}, "ground_state": {"method": "r²SCAN", "program": "our DFT code", "energy_above_hull_meV_per_atom": 36, "magnetic_order": "none"}, "run_times": {"this_property": ["Our DFT code, r²SCAN single point with Bader charges (9 atoms, 735 k-points): 40 s on 4 vCPUs (AMD EPYC)."]}}